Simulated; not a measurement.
{"formula": "CsDyCdSe3", "space_group": "Cmcm", "property": "relaxed structure and ground state", "method": {"name": "AM05", "program": "VASP 6.6.1", "in_general": "The crystal is relaxed with density functional theory in VASP, a plane-wave PAW code, using AM05, a GGA functional, with spin. DFT starts from a learned potential's guess (PET-MAD or PET-OMat) where that lies near the starting structure, and from the starting structure too where the guess goes far. A few collinear magnetic orders are tried wherever a moment survives, and the relaxation keeps the starting symmetry unless such an order lowers it. All this is at 0 K, for perfectly ordered crystals, without zero-point energy, spin–orbit coupling, a Hubbard U or long-range dispersion forces. VASP gives the energies, forces and stresses, and our own optimiser moves the atoms and the cell, with the stress corrected for the finite cutoff.", "caveats": ["Holding 4f in the core can leave false steps in formation energy against La and Lu, which keep it in the valence. We haven't measured them in AM05. A frozen 4f shell overstates the lanthanides' contraction. In our r²SCAN tests against measured cells, insulators' volumes were typically 2% too large with Pr or Nd and 1 to 2% too small with Dy to Tm, against 0.5% too large with Y, La or Lu.", "Our PAW files hold the 4f electrons of Dy in the core, as those of a trivalent ion, so its 4f moments and levels are left out unless a method treats that shell by name."]}, "notes": ["Dy is calculated as trivalent, with its 4f electrons held in the core, so their moment and levels are left out.", "Holding 4f in the core can leave false steps in formation energy against La and Lu, which keep it in the valence. We haven't measured them in AM05. A frozen 4f shell overstates the lanthanides' contraction. In our r²SCAN tests against measured cells, insulators' volumes were typically 2% too large with Pr or Nd and 1 to 2% too small with Dy to Tm, against 0.5% too large with Y, La or Lu."], "structure": {"cell": {"a": 4.239, "b": 16.183, "c": 11.012}, "sites": [["Cs", "4c", 0, 0.2544, 0.25], ["Dy", "4a", 0, 0, 0], ["Cd", "4c", 0, 0.5375, 0.25], ["Se", "4c", 0, 0.9384, 0.25], ["Se", "8f", 0, 0.3834, 0.546]], "relaxed_in": "AM05", "starting_structure": "a measured one from the Crystallography Open Database", "before_relaxation": {"space_group": "Cmcm", "cell": {"a": 4.242, "b": 15.827, "c": 11.083}, "sites": [["Cs", "4c", 0, 0.2574, 0.25], ["Dy", "4a", 0, 0, 0], ["Cd", "4c", 0, 0.5417, 0.25], ["Se", "4c", 0, 0.9402, 0.25], ["Se", "8f", 0, 0.3798, 0.5453]]}}, "values": {"volume_Å3_per_atom": 31.48, "density_g_per_cm3": 5.67, "formation_energy_eV_per_atom": -1.352, "band_gap_eV": 2.13, "least_direct_gap_eV": 2.13, "magnetic_order_without_4f_moments": "none"}, "measured": ["Measured at 153 K: a = 4.242 Å, b = 15.827 Å and c = 11.083 Å (Mitchell et al., Inorganic Chemistry, 2003; COD 4313794). The relaxed volume is 1.5% larger. In the measured cell, the relaxed fractional coordinates put every atom within 0.07 Å of its measured place."], "notes_on_the_results": {"notes": ["Relaxed CsDyCdSe₃: space group Cmcm, 12 atoms in the primitive cell, 31.48 Å³ per atom, 5.67 g/cm³", "Neighbours: Cs has 8 Se (2 at 3.66, 4 at 3.81 and 2 at 3.87 Å). Dy has 6 Se (4 at 2.88 and 2 at 2.93 Å) [DySe₆ octahedron, angles 85 to 95°]. Cd has 4 Se (2 at 2.59 and 2 at 2.66 Å) [CdSe₄ tetrahedron, angles 106 to 121°]. Se1 has 2 Cd at 2.66 Å (106° apart), 2 Dy at 2.93 Å and 2 Cs at 3.66 Å. Se2 has 1 Cd at 2.59 Å, 2 Dy at 2.88 Å and 3 Cs (2 at 3.81 and 1 at 3.87 Å). The shortest Dy–Cd distance is 3.53 Å.", "Formation energy: −1.352 eV per atom, from bcc Cs (space group Im-3m), hcp Dy (space group P6_3/mmc), hcp Cd (space group P6_3/mmc) and trigonal Se (space group P3_121).", "Magnetism: no moments survive from a start with parallel spins. Dy's 4f moment is left out, since its 4f electrons are held in the core.", "Band gap (AM05): 2.13 eV, direct, at Γ."]}, "run_times": {"this_calculation": ["VASP, AM05 single point, 2 runs (12 atoms): 68 s (20 k-points, spin-polarised, light settings) and 87 s (81 k-points) on 16 vCPUs.", "The learned potential PET-OMat, finite-difference Hessian to precondition DFT's relaxation (12 atoms): 10 s on 4 vCPUs (Intel Xeon).", "VASP, AM05 relaxation (12 atoms, 20 k-points, 3 steps): 2.0 min on 16 vCPUs (Intel Xeon).", "VASP, AM05 single point with band energies (12 atoms, 24 k-points, bands at 53 k-points): 2.1 min on 16 vCPUs (Intel Xeon).", "Together these used 1.8 vCPU-hours."]}}